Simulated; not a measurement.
{"formula": "Tl2RhF5", "space_group": "C2/c", "property": "relaxed structure and formation energy", "method": {"name": "r²SCAN", "program": "our DFT code", "known_error": "On oxides and halides in our tests, it missed measured formation enthalpies by 0.07 eV per atom and volumes by 1% on average. Its competing phases and elements may have used any of our builds. Put on one zero, their energies agreed within 0.13 meV per atom in nine of ten, but about one magnetic run in fifty ended in another state."}, "notes": ["A learned potential took the relaxation's first steps, and DFT finished it. No distortion of lower symmetry was looked for, except any that an order of spins or orbitals brings, so the crystal may be unstable against one.", "The values with spin–orbit coupling rest on a further run, with no atom moved. All the others leave it out. In our tests on six compounds, our DFT code and VASP differed by 0.01 eV per atom on average in the coupling's effect on the formation energy.", "The hull is built from a list of measured and predicted phases of these elements, in the same method. Most of those were relaxed by a learned potential and then loosely by DFT, which in a few left the potential's cell as it was.", "In our tests the cohesive energies of 22 transition metals missed by 0.4 eV per atom on average, and a compound carries its elements' errors in proportion.", "Without spin–orbit coupling, which lowers free atoms of Tl, Pb, Bi and Po, the cohesive energy is too high.", "A label such as F1 counts that element's sites, in the structure's order.", "The formation energy is relative to hcp Tl, fcc Rh and F₂ molecules.", "In our tests on compounds of Rh, Ir, Pd, Pt or Au with oxygen or a halogen, the gap in r²SCAN was typically 30 to 50% narrower than HSE06's, which may itself be too wide."], "values": {"formation_energy_eV_per_atom": -1.919, "energy_above_hull_meV_per_atom": 2, "cohesive_energy_eV_per_atom": 3.67, "band_gap_eV": 1.32, "gap_is_direct": true, "least_direct_gap_eV": 1.32, "density_g_per_cm3": 7.39, "volume_Å3_per_atom": 17.04, "magnetic_order": "none", "formation_energy_with_spin_orbit_eV_per_atom": -1.873, "band_gap_with_spin_orbit_eV": 1.3, "least_direct_gap_with_spin_orbit_eV": 1.3, "dimensions_of_bonding": 3, "is_polar": false, "nearest_neighbours_Å": {"Rh–F": 1.97, "Tl–F": 2.64}, "neighbours": {"Tl": "7 F at 2.64 to 3.11 Å [1 more F at 3.65 Å]", "Rh": "6 F (2 at 1.97, 2 at 1.98 and 2 at 2.02 Å) [RhF₆ octahedron, angles 87 to 93°]", "F1": "2 Rh at 2.02 Å (139° apart) and 2 Tl at 3.11 Å", "F2": "1 Rh at 1.97 Å and 3 Tl (1 at 2.64, 1 at 2.67 and 1 at 2.88 Å)", "F3": "1 Rh at 1.98 Å and 3 Tl (1 at 2.70, 1 at 2.77 and 1 at 2.94 Å)"}, "shortest_distances_of_other_pairs_Å": {"Tl–Tl": 3.78, "Rh–Rh": 3.78, "Tl–Rh": 3.86}, "lowest_mixture_of_other_formulas": [{"formula": "Tl3RhF6", "space_group": "C2/m", "share_of_atoms": 0.625, "formation_energy_eV_per_atom": -1.935, "structure_is_by_analogy": true}, {"formula": "TlRhF4", "space_group": "C2/c", "share_of_atoms": 0.375, "formation_energy_eV_per_atom": -1.897, "structure_is_from": "OQMD"}], "energy_above_that_mixture_meV_per_atom": 2}, "structure": {"cell": {"a": 13.608, "b": 6.192, "c": 7.565, "beta": 121.21}, "sites": [["Tl", "8f", 0.1641, 0.4989, 0.4804], ["Rh", "4a", 0, 0, 0], ["F", "4e", 0, 0.8843, 0.25], ["F", "8f", 0.0486, 0.2918, 0.1193], ["F", "8f", 0.1607, 0.1014, 0.6229]], "relaxed_in": "r²SCAN", "before_relaxation": {"source": "a guess, made by putting other elements into another crystal's structure, and relaxing or resizing it with learned potentials", "space_group": "C2/c", "cell": {"a": 13.413, "b": 6.339, "c": 7.556, "beta": 121.48}, "sites": [["Tl", "8f", 0.1632, 0.4948, 0.4781], ["Rh", "4a", 0, 0, 0], ["F", "4e", 0, 0.8859, 0.25], ["F", "8f", 0.0491, 0.2868, 0.1174], ["F", "8f", 0.1629, 0.103, 0.6218]]}}, "notes_on_the_results": {"notes": ["Through its 7 F, Tl shares a face with 1 Tl, edges with 4 Tl and 2 Rh, and corners with 2 Tl and 4 Rh. Through its 6 F, Rh shares edges with 4 Tl, and corners with 8 Tl and 2 Rh (Rh–F–Rh 139°).", "An estimate puts this formula's other structure higher. It rests on a stored DFT result in VASP's r²SCAN, shifted by a fit to the scale of our DFT code's r²SCAN. Only the shift depends on a structure that a learned potential relaxed. The nearest is in space group P4/mmm, and is estimated to lie about 35 meV per atom higher.", "The relaxed crystal is itself among the listed phases, one built by analogy with a form of K₂RhF₅.", "No moments survive from a start with parallel spins.", "The band gap is direct, at Γ."]}, "run_times": {"relaxation_and_ground_state": ["The learned potential PET-MAD, first guess at the structure, which DFT may not use (16 atoms): 9 s on 4 vCPUs (AMD EPYC).", "Our DFT code, r²SCAN single point, 2 runs (16 atoms): 11 s (30 k-points) and 28 s (36 k-points, spin-polarised) on 4 vCPUs (Intel Xeon).", "Our DFT code, r²SCAN relaxation, 2 runs (16 atoms): 6 s (144 k-points, 2 steps) and 10 s (36 k-points, 6 steps) on 16 vCPUs.", "Our DFT code, r²SCAN single point with band energies (16 atoms, 36 k-points, bands at 90 k-points): 15 s on 16 vCPUs (Intel Xeon).", "Our DFT code, r²SCAN single point with band energies (16 atoms, 36 k-points, bands at 15 k-points): 18 s on 4 vCPUs (Intel Xeon).", "Our DFT code, r²SCAN+SOC single point with band energies (16 atoms, 30 k-points, bands at 11 k-points): 22 s on 16 vCPUs (Intel Xeon).", "Together these used 19 vCPU-minutes."]}}